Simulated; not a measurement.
{"formula": "TaV6Mo5", "space_group": "Cmmm", "property": "orbital make-up of the electronic states", "method": {"name": "r²SCAN, with Löwdin's projections of the states", "program": "our DFT code", "known_error": "In our tests on 61 crystals, our DFT code and VASP agreed within 0.05 eV on a centre and 1 point on a share nine times in ten, but another choice of orbitals often changes a share by 10 to 60% of itself, and typically moves a centre by 0.1 eV, or by 0.3 for an early metal's d and 0.7 for a metal's p."}, "notes": ["Our DFT code projects the states on free atoms' orbitals, made orthogonal by Löwdin's method, and our own script averages over energy, so counts and shares are approximate.", "A shell's centre is the mean energy of the middle 80% of its filled states, over all its element's atoms, and its marks are the means around their 10% and 90% points. Its count includes its share of the bonds, so a formally empty shell has one too.", "Energies are from the Fermi level, and states are counted down to −17 eV. A shell may have gaps between its marks, so its centre is a mean and needn't be a level. Weight in a distant band can pull a mark far out, and the centre too.", "Densities of states are of both spins, and are converged to about 5%, except beside narrow peaks and in dips. Those at the Fermi level are averaged over about 0.1 eV, so beside a steep edge they take in its tail.", "The rest of the states lies in shells that aren't named, such as most elements' outer s, or in no orbital, as between the atoms. Most metals' empty p shells aren't projected on, so their neighbours' counts and shares take in part of that weight.", "These states are calculated without spin–orbit coupling, which would split Ta 5d."], "structure": {"cell": {"a": 4.354, "b": 12.987, "c": 6.155}, "sites": [["Ta", "2a", 0, 0, 0], ["V", "4l", 0, 0.5, 0.2553], ["V", "8n", 0, 0.1694, 0.2532], ["Mo", "2d", 0, 0, 0.5], ["Mo", "4i", 0, 0.3346, 0], ["Mo", "4j", 0, 0.3329, 0.5]], "relaxed_in": "r²SCAN", "starting_structure": "a calculated one from the Alexandria database"}, "values": {"filled_shells": {"Ta 5d": {"electrons_per_atom": 4.1, "centre_eV": -1.94, "lower_mark_eV": -3.7, "upper_mark_eV": -0.3}, "V 3d": {"electrons_per_atom": 3.9, "centre_eV": -1.52, "lower_mark_eV": -3.4, "upper_mark_eV": -0.3}, "Mo 4d": {"electrons_per_atom": 5.4, "centre_eV": -2.09, "lower_mark_eV": -3.7, "upper_mark_eV": -0.5}}, "states_at_the_fermi_level_per_eV_per_atom": 0.91, "mean_states_per_eV_per_atom_in_ranges_from_the_fermi_level": {"−1.5 to 0 eV": 1.42, "−0.3 to 0 eV": 1.32, "0 to 0.3 eV": 0.63, "0 to 1.5 eV": 0.58}, "shares_at_the_fermi_level_percent": {"V 3d": 50, "Mo 4d": 26, "Ta 5d": 8, "the rest": 16}, "states_at_the_fermi_level_per_eV_per_atom_of_its_element": {"Ta 5d": 0.89, "V 3d": 0.91, "Mo 4d": 0.58}}, "ground_state": {"method": "r²SCAN", "program": "our DFT code", "energy_above_hull_meV_per_atom": 42, "magnetic_order": "none"}, "notes_on_the_results": {"notes": ["Within 1.5 eV of the Fermi level the density of states, per eV and atom and averaged over about 0.1 eV, is highest (1.82) at −0.45 eV. It stays above half of that from −2.53 to +0.03 eV, which reaches beyond those 1.5 eV. Within 1.5 eV of the Fermi level it is lowest (0.46) at +0.65 eV."]}, "run_times": {"this_property": ["Our DFT code, r²SCAN single point with density of states (12 atoms, 486 k-points, 2,816-point k-mesh for the density of states): 50 s on 16 vCPUs (AMD EPYC)."]}}